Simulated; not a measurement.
{"formula": "Sc2AgSn", "space_group": "Fm-3m", "property": "relaxed structure and formation energy", "method": {"name": "r²SCAN", "program": "dft", "known_error": "On alloys and other crystals with few anions or none in our tests, it missed measured formation enthalpies by 0.05 eV per atom and volumes by 1.5% on average. Its competing phases and elements may have used any of our builds. Put on one zero, their energies agreed within 0.13 meV per atom in nine of ten, but about one magnetic run in fifty ended in another state."}, "notes": ["A learned potential took the relaxation's first steps, and DFT finished it. No distortion of lower symmetry was looked for, except any that an order of spins or orbitals brings, so the crystal may be unstable against one.", "The values with spin–orbit coupling rest on a further run, with no atom moved and the spins started along c. All the others leave it out.", "The hull is built from a list of measured and predicted phases of these elements, in the same method. Most of those were relaxed by a learned potential and then loosely by DFT, which in a few left the potential's cell as it was.", "In our tests the cohesive energies of 22 transition metals missed by 0.4 eV per atom on average, and a compound carries its elements' errors in proportion.", "The states at the Fermi level are averaged over about 0.1 eV.", "The formation energy is relative to hcp Sc (ferromagnetic in r²SCAN, unlike the real metal; the moments lower that metal by about 40 meV per Sc atom), fcc Ag and grey Sn.", "Our list of phases has no other structure of this formula, so none was compared.", "r²SCAN puts grey tin, the reference for Sn, about 0.1 eV per atom too far below white tin, the metal (against the real difference in Mehl et al., arXiv:2010.07168). So a metal's formation energy can be about 0.1 eV too high for each Sn atom, as our fit to measured intermetallics also finds, with a wide scatter. That changes its energy above the hull only where elemental Sn is a competing phase.", "r²SCAN can give a metal moments that are too large, or that the real one lacks, and can choose the wrong order."], "structure": {"cell": {"a": 6.968}, "sites": [["Sc", "8c", 0.25, 0.25, 0.25], ["Ag", "4a", 0, 0, 0], ["Sn", "4b", 0.5, 0.5, 0.5]], "relaxed_in": "r²SCAN", "before_relaxation": {"source": "a calculated one from the Alexandria database", "space_group": "Fm-3m", "cell": {"a": 6.989}, "sites": [["Sc", "8c", 0.25, 0.25, 0.25], ["Ag", "4a", 0, 0, 0], ["Sn", "4b", 0.5, 0.5, 0.5]]}}, "values": {"formation_energy_eV_per_atom": -0.504, "energy_above_hull_meV_per_atom": 73, "cohesive_energy_eV_per_atom": 4.05, "band_gap_eV": 0.0, "states_at_fermi_level_per_eV_per_atom": 0.49, "unenhanced_sommerfeld_coefficient_mJ_per_K2_per_mol_of_atoms": 1.16, "density_g_per_cm3": 6.21, "volume_Å3_per_atom": 21.14, "magnetic_order": "ferromagnetic", "kind_of_order_is_decided_in_this_method": true, "net_moment_μB_per_formula_unit": 1.13, "formation_energy_with_spin_orbit_eV_per_atom": -0.506, "band_gap_with_spin_orbit_eV": 0.0, "states_at_fermi_level_with_spin_orbit_per_eV_per_atom": 0.51, "dimensions_of_bonding": 3, "is_polar": false, "nearest_neighbours_Å": {"Sc–Ag": 3.02, "Sc–Sn": 3.02}, "neighbours": {"Sc": "4 Sn at 3.02 Å, 4 Ag at 3.02 Å and 6 Sc at 3.48 Å", "Ag": "8 Sc at 3.02 Å and 6 Sn at 3.48 Å", "Sn": "8 Sc at 3.02 Å and 6 Ag at 3.48 Å"}, "lowest_mixture_of_other_formulas": [{"formula": "Sc5Sn3", "space_group": "P6_3/mcm", "share_of_atoms": 0.667, "formation_energy_eV_per_atom": -0.753, "structure_is_from": "the Materials Project"}, {"formula": "ScAg4", "space_group": "I4/m", "share_of_atoms": 0.208, "formation_energy_eV_per_atom": -0.187, "structure_is_from": "the Materials Project"}, {"formula": "ScAg2", "space_group": "I4/mmm", "share_of_atoms": 0.125, "formation_energy_eV_per_atom": -0.292, "structure_is_from": "the Materials Project"}], "energy_above_that_mixture_meV_per_atom": 73}, "run_times": {"relaxation_and_ground_state": ["The learned potential PET-MAD, first guess at the structure, which DFT may not use (4 atoms): 9 s on 4 vCPUs (AMD EPYC).", "r²SCAN single point, 6 runs: from 5 s (4 atoms, 8×8×8 k-mesh, light settings) to 34 s (16 atoms, 128 k-points, spin-polarised, light settings) on 4 vCPUs (AMD EPYC), summing to 90 s.", "r²SCAN single point (8 atoms, 1,372 k-points, spin-polarised): 39 s on 16 vCPUs (AMD EPYC).", "r²SCAN relaxation (4 atoms, 432 k-points, spin-polarised, 4 steps): 10 s on 4 vCPUs (AMD EPYC).", "r²SCAN relaxation, 2 runs (spin-polarised): 10 s (4 atoms, 14×14×14 k-mesh, 4 steps) and 22 s (8 atoms, 216 k-points, 5 steps) on 16 vCPUs (AMD EPYC).", "r²SCAN single point, 3 runs (spin-polarised, light settings): from 19 s (4 atoms, 8×8×8 k-mesh) to 32 s (8 atoms, 256 k-points) on 4 vCPUs (AMD EPYC), summing to 74 s.", "r²SCAN single point with band energies (4 atoms, 14×14×14 k-mesh, bands at 96 k-points, spin-polarised): 16 s on 4 vCPUs (AMD EPYC).", "r²SCAN single point with density of states (4 atoms, 12×12×12 k-mesh, spin-polarised): 14 s on 4 vCPUs (AMD EPYC).", "r²SCAN+SOC single point with density of states (4 atoms, 12×12×12 k-mesh): 27 s on 16 vCPUs (AMD EPYC).", "Together these used 40 vCPU-minutes."]}}